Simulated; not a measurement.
{"formula": "CuIn2SeS3", "space_group": "P1", "property": "Bader charges", "method": {"name": "r²SCAN, with Bader's analysis of the density", "program": "our DFT code", "known_error": "In our tests on over 100 crystals, our DFT code's and VASP's mean charges of an element differed by 0.01 e in the median, and by about 0.3 e at most, in perchlorates, where our DFT code's match a calculation with all the electrons."}, "notes": ["A Bader charge is not an oxidation state: in a salt it's usually smaller, and in an alloy it also counts how the atoms share the space.", "Our own script averages the atoms' charges, and gives any maximum of the density on a bond between two like atoms of a non-metal or metalloid to those atoms.", "Electrons between the atoms, as in an electride, count as an atom's unless the density has a maximum there."], "caution": "The crystal's structure or ground state is in some doubt; see the notes after the results.", "values": {"mean_charges_e": {"Cu": 0.63, "In": 1.26, "Se": -0.63, "S": -0.84}, "mean_basin_volumes_Å3": {"Cu": 13.9, "In": 19.3, "Se": 31.2, "S": 28.6}}, "structure": {"cell": {"a": 5.588, "b": 5.335, "c": 6.82, "alpha": 112.93, "beta": 113.13, "gamma": 89.88}, "sites": [["Cu", "1a", 0, 0, 0], ["In", "1a", 0.5069, 0.4831, 0.9938], ["In", "1a", 0.7524, 0.2291, 0.4928], ["Se", "1a", 0.1344, 0.654, 0.7268], ["S", "1a", 0.3534, 0.3514, 0.2422], ["S", "1a", 0.6292, 0.0709, 0.7427], ["S", "1a", 0.9039, 0.8533, 0.2407]], "relaxed_in": "r²SCAN", "starting_structure": "a calculated one from the Open Quantum Materials Database"}, "ground_state": {"method": "r²SCAN", "program": "our DFT code", "energy_above_hull_meV_per_atom": 96, "magnetic_order": "ferromagnetic"}, "notes_on_the_results": {"notes": ["The remaining notes are on the crystal's structure and ground state.", "DFT often gives a metal weak moments that the real one lacks, so this one's may not be real."]}, "run_times": {"this_property": ["Our DFT code, r²SCAN single point with Bader charges (7 atoms, 672 k-points, spin-polarised): 92 s on 16 vCPUs (AMD EPYC)."]}}